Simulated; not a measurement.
{"formula": "Ca(BF4)2", "space_group": "R-3", "property": "band gap", "method": {"name": "HSE06, without phonons or spin–orbit coupling, but for the values that name the coupling", "program": "dft"}, "caution": "The crystal's structure or ground state is in some doubt; see the notes after the results.", "structure": {"cell": {"a": 6.226, "c": 10.887}, "sites": [["Ca", "3a", 0, 0, 0], ["B", "6c", 0, 0, 0.3424], ["F", "6c", 0, 0, 0.2122], ["F", "18f", 0.0742, 0.2388, 0.6151]], "relaxed_in": "r²SCAN+rVV10", "starting_structure": "a calculated one from the Alexandria database"}, "values": {"band_gap_eV": 11.0, "gap_type": "direct", "valence_top_at": "Γ", "conduction_bottom_at": "Γ", "least_direct_gap_eV": 11.0, "band_gap_with_spin_orbit_eV": 10.99}, "ground_state": {"method": "r²SCAN+rVV10", "program": "dft", "energy_above_hull_meV_per_atom": 22, "band_gap_eV": 9.4, "magnetic_order": "none"}, "notes_on_the_results": {"notes": ["The gap with spin–orbit coupling is HSE06's, less the 0.01 eV that the coupling takes from the gap in r²SCAN on this structure.", "The remaining notes are on the crystal's structure and ground state.", "The crystal's relaxation began in space group P-1 with 11 atoms in the primitive cell, and ended within 0.03 Å of the higher symmetry of space group R-3.", "The crystal's strongest bonds, judged by their lengths, formed layers before its relaxation, and now form a three-dimensional network.", "The crystal lies 22 meV per atom above another structure of this formula, in space group Pbca."], "on_the_method": {"known_error": "In our tests on 19 halides to which it gave over 6 eV, HSE06 was 2 eV narrower than the measured gap on average."}}, "run_times": {"this_property": ["HSE06 single point with band energies (11 atoms, 45 k-points, bands at 7 k-points): 15 s on 16 vCPUs (Intel Xeon).", "r²SCAN single point (11 atoms, 80 k-points): 12 s on 4 vCPUs (Intel Xeon).", "r²SCAN single point (11 atoms, 324 k-points): 7 s on 16 vCPUs (AMD EPYC).", "r²SCAN single point with band energies (11 atoms, 80 k-points, bands at 294 k-points): 10 s on 16 vCPUs (Intel Xeon).", "r²SCAN single point with band energies (11 atoms, 80 k-points, bands at 7 k-points): 12 s on 4 vCPUs (Intel Xeon).", "r²SCAN+SOC single point with band energies (11 atoms, 80 k-points, with a search for the band edges over many further k-points): 7 s on 16 vCPUs (AMD EPYC).", "Together these used 12 vCPU-minutes.", "Of these, the runs added for a study of the band edges with spin–orbit coupling (methods run: r²SCAN, r²SCAN+SOC) used 8.0 vCPU-minutes.", "A calculation may also rest on runs that weren't added for it."]}}